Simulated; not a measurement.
{"formula": "Co2Al5", "space_group": "P6_3/mmc", "property": "relaxed structure and ground state", "method": {"name": "PBEsol", "program": "dft", "in_general": "The crystal is relaxed with density functional theory in a plane-wave PAW code, using PBEsol, a GGA functional, with spin. DFT starts from a learned potential's guess (PET-MAD or PET-OMat) where that lies near the starting structure, and from the starting structure too where the guess goes far. A few collinear magnetic orders are tried wherever a moment survives, and the relaxation keeps the starting symmetry unless such an order lowers it. All this is at 0 K, for perfectly ordered crystals, without zero-point energy, spin–orbit coupling, a Hubbard U or long-range dispersion forces."}, "values": {"volume_Å3_per_atom": 13.47, "density_g_per_cm3": 4.45, "formation_energy_eV_per_atom": -0.466, "band_gap_eV": 0.0, "magnetic_order": "none"}, "structure": {"cell": {"a": 7.609, "c": 7.521}, "sites": [["Co", "2c", "1/3", "2/3", 0.25], ["Co", "6h", 0.8731, 0.7462, 0.25], ["Al", "2a", 0, 0, 0], ["Al", "6h", 0.5325, 0.065, 0.25], ["Al", "12k", 0.1943, 0.3886, 0.0605]], "relaxed_in": "PBEsol", "starting_structure": "a measured one from the Crystallography Open Database", "before_relaxation": {"space_group": "P6_3/mmc", "cell": {"a": 7.656, "c": 7.539}, "sites": [["Co", "2c", "1/3", "2/3", 0.25], ["Co", "6h", 0.872, 0.744, 0.25], ["Al", "2a", 0, 0, 0], ["Al", "6h", 0.533, 0.066, 0.25], ["Al", "12k", 0.196, 0.392, 0.061]]}}, "measured": ["Measured at an unlisted temperature: a = 7.656 Å and c = 7.539 Å (Bradley and Cheng, Zeitschrift für Kristallographie, 1938; COD 1010445). Cells that old were often given in kX units, and so may be 0.2% too short. The relaxed volume is 1.5% smaller. In the measured cell, the relaxed fractional coordinates put every atom within 0.03 Å of its measured place."], "notes_on_the_results": {"notes": ["Relaxed Co₂Al₅: space group P6_3/mmc, 28 atoms in the primitive cell, 13.47 Å³ per atom, 4.45 g/cm³", "Neighbours: Co1 has 9 Al (6 at 2.32 and 3 at 2.63 Å). Co2 has 10 Al at 2.39 to 2.66 Å and 2 Co at 2.90 Å [icosahedron]. Al1 has 6 Co at 2.52 Å and 6 Al at 2.60 Å [icosahedron]. Al2 has 3 Co (2 at 2.39 and 1 at 2.63 Å) and 10 Al (4 at 2.73, 4 at 2.95 and 2 at 3.06 Å). Al3 has 4 Co (1 at 2.32, 1 at 2.50 and 2 at 2.66 Å) and 8 Al at 2.60 to 2.95 Å.", "Formation energy: −0.466 eV per atom, from ferromagnetic hcp Co (space group P6_3/mmc) and fcc Al (space group Fm-3m).", "Magnetism: no moments. No lower state came from starting with parallel or opposed spins.", "Band gap (PBEsol): none, so it is a metal. The density of states at the Fermi level, averaged over about 0.1 eV, is 0.13 per eV per atom."]}, "run_times": {"this_calculation": ["The learned potential PET-OMat, first guess at the structure, which DFT may not use (28 atoms): 12 s on 4 vCPUs (AMD EPYC).", "PBEsol single point, 6 runs (28 atoms): from 8 s (3×3×3 k-mesh, spin-polarised) to 49 s (5×5×5 k-mesh, spin-polarised, light settings) on 4 vCPUs, summing to 2.1 min.", "PBEsol single point, 5 runs: from 6 s (28 atoms, 7×7×7 k-mesh) to 33 s (56 atoms, 90 k-points, spin-polarised, light settings) on 16 vCPUs (AMD EPYC), summing to 94 s.", "PBEsol relaxation (28 atoms, 5×5×5 k-mesh, 5 steps): 19 s on 16 vCPUs (AMD EPYC).", "PBEsol single point with band energies (28 atoms, 150 k-points, bands at 80 k-points): 10 s on 16 vCPUs (AMD EPYC).", "Together these used 42 vCPU-minutes."]}}